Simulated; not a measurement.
{"formula": "Sc6GaBi2", "space_group": "P-62m", "property": "magnetic ground state among collinear orders", "method": {"name": "r²SCAN", "program": "dft", "known_error": "On metals with no moment on V to Ni or in an f shell in our tests, it told rightly whether a magnet has a net moment or is an antiferromagnet in 4 of 7, gave moments to 7 of 18 that have no magnetic order, and made weak magnets' moments several times too large. Its competing phases and elements may have used any of our builds. Put on one zero, their energies agreed within 0.13 meV per atom in nine of ten, but about one magnetic run in fifty ended in another state."}, "notes": ["The moments are spins alone, and a site's is that within a sphere whose radius is about 0.4 of its atom's shortest bond.", "A label such as Sc1 counts that element's sites, in the structure's order.", "The values with spin–orbit coupling rest on a further run, with no atom moved and the spins started along c. All the others leave it out.", "r²SCAN can give a metal moments that are too large, or that the real one lacks, and can choose the wrong order."], "caution": "Some of these results are doubtful; see the notes after them.", "structure": {"cell": {"a": 7.684, "c": 4.181}, "sites": [["Sc", "3f", 0.3972, 0, 0], ["Sc", "3g", 0.7637, 0, 0.5], ["Ga", "1a", 0, 0, 0], ["Bi", "2d", "1/3", "2/3", 0.5]], "relaxed_in": "r²SCAN", "starting_structure": "a calculated one from the Alexandria database"}, "values": {"magnetic_order": "ferromagnetic", "kind_of_order_is_decided_in_this_method": true, "net_moment_μB_per_formula_unit": 5.85, "magnetisation_T": 0.32, "site_moments_μB": {"Sc1": 0.61, "Sc2": 0.5, "Ga": -0.1, "Bi": -0.03}, "spin_polarisation_at_fermi_level_percent": -61, "with_spin_orbit": {"sizes_of_spin_moments_μB": {"Sc": {"from": 0.5, "to": 0.61}}, "net_spin_moment_μB_per_formula_unit": 5.88}, "without_it_on_the_same_k_points": {"sizes_of_spin_moments_μB": {"Sc": {"from": 0.5, "to": 0.61}}, "net_spin_moment_μB_per_formula_unit": 5.87}, "list_of_orders": [{"order": "parallel spins", "energy_meV_per_magnetic_atom": 0}, {"order": "spins opposed in none of the Sc1–Sc2 pairs at 3.38 Å, 2/3 at 3.51 Å and 2/3 of the Sc1–Sc1 pairs at 4.08 Å (0.4 μB on Sc)", "energy_meV_per_magnetic_atom": 17.3}, {"order": "spins opposed in none of the Sc1–Sc2 pairs at 3.38 Å, none at 3.51 Å and 1/3 of the Sc1–Sc1 pairs at 4.08 Å (0.3 μB on only 2/3 of the Sc)", "energy_meV_per_magnetic_atom": 28}]}, "ground_state": {"method": "r²SCAN", "program": "dft", "energy_above_hull_meV_per_atom": 0}, "notes_on_the_results": {"notes": ["By their coarse meshes of k-points, the list's energies can be several meV off.", "The polarisation is averaged over about 0.1 eV, and is negative since it favours the minority spin.", "This is the lowest state found from 11 collinear starts. The list's distances and energies, per Sc, are from rougher runs with fewer k-points, on the structure relaxed from parallel spins. With the two compared states relaxed and with the full k-points, the best other state lies 12.8 meV per Sc higher. The list leaves out further states, from +30 up."]}}